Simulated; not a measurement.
{"formula": "Sr3MgRu2O9", "space_group": "P2_1/c", "property": "relaxed structure and formation energy", "method": {"name": "r²SCAN", "program": "dft", "known_error": "On oxides and halides in our tests, it missed measured formation enthalpies by 0.07 eV per atom and volumes by 1% on average. Its competing phases and elements may have used any of our builds. Put on one zero, their energies agreed within 0.13 meV per atom in nine of ten, but about one magnetic run in fifty ended in another state."}, "notes": ["A learned potential took the relaxation's first steps, and DFT finished it. No distortion of lower symmetry was looked for, except any that an order of spins or orbitals brings, so the crystal may be unstable against one.", "The hull is built from a list of measured and predicted phases of these elements, in the same method. Most of those were relaxed by a learned potential and then loosely by DFT, which in a few left the potential's cell as it was.", "In our tests the cohesive energies of 22 transition metals missed by 0.4 eV per atom on average, and a compound carries its elements' errors in proportion.", "A label such as Sr1 counts that element's sites, in the structure's order.", "The formation energy is relative to fcc Sr (ferromagnetic in r²SCAN, unlike the real metal; the moments lower that metal by about 8 meV per Sr atom), hcp Mg, hcp Ru and O₂ molecules.", "Our list of phases has no other structure of this formula, so none was compared.", "The calculation leaves out spin–orbit coupling, which is strong on Ru, and can change or remove the moments, and with them the order and any gap.", "r²SCAN can choose the wrong magnetic order, or give one to a crystal that really has none."], "caution": "Some of these results are doubtful; see the notes after them.", "structure": {"cell": {"a": 13.658, "b": 5.549, "c": 9.631, "beta": 90.33}, "sites": [["Sr", "4e", 0.0821, 0.0079, 0.666], ["Sr", "4e", 0.2496, 0.508, 0.5002], ["Sr", "4e", 0.4192, 0.0089, 0.3326], ["Mg", "2a", 0, 0, 0], ["Mg", "2b", 0.5, 0, 0], ["Ru", "4e", 0.1646, 0.4997, 0.8334], ["Ru", "4e", 0.3354, 0.5005, 0.1668], ["O", "4e", 0.0726, 0.0016, 0.1855], ["O", "4e", 0.0903, 0.7305, 0.9324], ["O", "4e", 0.0983, 0.245, 0.9241], ["O", "4e", 0.2373, 0.7358, 0.2377], ["O", "4e", 0.2464, 0.2368, 0.2289], ["O", "4e", 0.2659, 0.5023, 0.9834], ["O", "4e", 0.3992, 0.4979, 0.3419], ["O", "4e", 0.416, 0.744, 0.6046], ["O", "4e", 0.4244, 0.2303, 0.596]], "relaxed_in": "r²SCAN", "before_relaxation": {"source": "a guess, made by putting other elements into another crystal's structure, and relaxing or resizing it with learned potentials", "space_group": "P2_1/c", "cell": {"a": 13.628, "b": 5.551, "c": 9.623, "beta": 90.09}, "sites": [["Sr", "4e", 0.0779, 0.0032, 0.6662], ["Sr", "4e", 0.2499, 0.5047, 0.4993], ["Sr", "4e", 0.4224, 0.0078, 0.3322], ["Mg", "2a", 0, 0, 0], ["Mg", "2b", 0.5, 0, 0], ["Ru", "4e", 0.1679, 0.5001, 0.8321], ["Ru", "4e", 0.332, 0.5003, 0.1657], ["O", "4e", 0.0769, 0.0021, 0.1806], ["O", "4e", 0.0872, 0.7274, 0.9282], ["O", "4e", 0.0968, 0.2436, 0.9181], ["O", "4e", 0.2396, 0.7355, 0.2431], ["O", "4e", 0.2499, 0.2359, 0.2345], ["O", "4e", 0.2604, 0.5019, 0.9886], ["O", "4e", 0.4032, 0.5005, 0.3373], ["O", "4e", 0.413, 0.7421, 0.601], ["O", "4e", 0.423, 0.2277, 0.5906]]}}, "values": {"formation_energy_eV_per_atom": -2.343, "energy_above_hull_meV_per_atom": 0, "cohesive_energy_eV_per_atom": 5.36, "band_gap_eV": 1.24, "gap_is_direct": true, "least_direct_gap_eV": 1.24, "density_g_per_cm3": 5.76, "volume_Å3_per_atom": 12.17, "magnetic_order": "antiferromagnetic", "kind_of_order_is_decided_in_this_method": true, "net_moment_μB_per_formula_unit": 0.0, "dimensions_of_bonding": 3, "is_polar": false, "nearest_neighbours_Å": {"Ru–O": 1.89, "Mg–O": 2.04, "Sr–O": 2.56}, "neighbours": {"Sr1, Sr2 and Sr3": "12 O at 2.56 to 3.07 Å [SrO₁₂ cuboctahedron]", "Mg1 and Mg2": "6 O at 2.04 to 2.05 Å [MgO₆ octahedron]", "Ru1 and Ru2": "6 O at 1.89 to 2.00 Å [RuO₆ octahedron]", "O1, O2, O3, O7, O8 and O9": "1 Ru at 1.89 to 1.90 Å, 1 Mg at 2.04 to 2.05 Å and 4 Sr at 2.56 to 3.01 Å", "O4, O5 and O6": "2 Ru at 1.99 to 2.00 Å (164 to 167° apart) and 4 Sr at 2.56 to 3.07 Å"}, "shortest_distances_of_other_pairs_Å": {"Sr–Mg": 3.35, "Sr–Ru": 3.35, "Sr–Sr": 3.89, "Mg–Ru": 3.91, "Ru–Ru": 3.96}, "lowest_mixture_of_other_formulas": [{"formula": "Sr5Ru4O15", "space_group": "P-3c1", "share_of_atoms": 0.533, "formation_energy_eV_per_atom": -2.084, "structure_is_by_analogy": true}, {"formula": "Sr4Ru2O9", "space_group": "P321", "share_of_atoms": 0.333, "formation_energy_eV_per_atom": -2.319, "structure_is_from": "the Materials Project"}, {"formula": "MgO", "space_group": "Fm-3m", "share_of_atoms": 0.133, "formation_energy_eV_per_atom": -2.973, "structure_is_from": "the Materials Project"}], "energy_above_that_mixture_meV_per_atom": -62}, "notes_on_the_results": {"notes": ["Through their 12 O, Sr1 and Sr3 each share faces with 6 Sr, 3 Mg and 5 Ru, and corners with 12 Sr. Through its 12 O, Sr2 shares faces with 6 Sr, 2 Mg and 6 Ru, and corners with 12 Sr. Through its 6 O, each Mg shares faces with 8 Sr, and corners with 6 Ru. Through its 6 O, each Ru shares faces with 8 Sr, and corners with 3 Mg and 3 Ru (Ru–O–Ru 164 to 167°).", "The relaxed crystal is itself among the listed phases, one built by analogy with a form of Sr₃CaRu₂O₉.", "The band gap is direct, at Γ.", "Without a U, the gap in r²SCAN of a compound with moments on an open d shell can be several times too narrow."]}, "run_times": {"relaxation_and_ground_state": ["The learned potential PET-MAD, first guess at the structure, which DFT may not use (60 atoms): 28 s on 4 vCPUs (AMD EPYC).", "r²SCAN single point, 61 runs: from 14 s (60 atoms, 30 k-points, light settings) to 83 s (60 atoms, 30 k-points, spin-polarised, light settings) on 16 vCPUs (AMD EPYC), summing to 50 min.", "r²SCAN relaxation, 8 runs (spin-polarised): from 36 s (60 atoms, 16 k-points, 4 steps) to 2.3 min (120 atoms, 8 k-points, 6 steps) on 16 vCPUs (AMD EPYC), summing to 9.0 min.", "r²SCAN single point with band energies, 2 runs (60 atoms, 60 k-points, spin-polarised): 1.7 min (bands at 43 k-points) and 3.1 min (bands at 17 k-points) on 16 vCPUs (AMD EPYC).", "Together these used 17 vCPU-hours."]}}